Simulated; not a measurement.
{"property": "hyperfine couplings of a paramagnetic defect, as ESR and ENDOR would see them", "host": "α-Al₂O₃", "formula": "Al2O3", "defect": "Ge on a site of Al next to a vacancy of O", "symbol": "Ge_Al–v_O", "charge": -2, "spin_S": "1/2", "method": "Every coupling is calculated by DFT, and not measured, in the plane-wave PAW program VASP 6.6.1 (a patched build), with the tensors as in Szász, Hornos, Marsman and Gali (Phys. Rev. B 88, 075202). Each is under its method's name: the screened hybrid HSE06; DD-PBE0, an unscreened hybrid with a share of 1/ε∞ = 0.322 of exact exchange (with ε∞ from r²SCAN in our DFT code); the meta-GGA r²SCAN; or the GGA PBEsol. With less exact exchange a trapped carrier tends to spread further. The cell has 190 sites, on r²SCAN's lattice from our DFT code, with the Γ point alone, a cutoff of 400 eV and the PAW files Al_GW, Ge_d_GW and O. The starting structure and the spin came from an earlier search over sites, shapes and spins, in r²SCAN and HSE06 in our DFT code. HSE06 relaxed it at that spin, aiming at forces under 0.05 eV/Å. Each method was then made self-consistent at that one structure and spin, from HSE06's orbitals. The contact term includes VASP's perturbative term for the core's polarisation at O, which VASP finds with a GGA's potential in every method. It leaves out the frozen core's polarisation at Al and Ge. The calculation is scalar-relativistic, with no spin–orbit coupling, and so has no g shift and no orbital term. It has no vibrations either. Nuclear spins, moments and abundances are from EasySpin's table, after Stone (IAEA INDC(NDS)-0658 and 0650).", "lab_check": "For nuclei other than transition-metal guests' own, the method passed its check against 73 measured couplings of 45 centres: HSE06's median error in a coupling's size was 7%, with 65 within 30%. DD-PBE0's was 7%, r²SCAN's 10% and PBEsol's 19%. HSE06's median error in 16 measured quadrupole couplings' sizes was 8%, and 58 of 71 centres had the point group of their source's model. Signs weren't checked, and many of the measured values were read from abstracts or from others' tables. Another 8 measured centres have no finished calculation.", "known_error": "In tests in HSE06 on a few centres, the largest coupling of the atom with the most spin changed by up to 7% in a cell twice as large (5 centres, in SiC, AlN, Si₃N₄ and HfO₂), by up to 3% with a higher cutoff and finer grids (9 centres), and by under 1% when relaxed further (10). In the first two of those tests, weaker couplings changed by up to 11% and 6%. All of those were at the Γ point. For five more centres in smaller cells of InGaZnO₄, In₂O₃ and ZnO, three of them at a mean-value point, the higher cutoff and finer grids changed none by over 4%. In narrower gaps the spin reaches further, and the errors are larger: for Se⁺ in Si, in PBEsol, 512 sites on a mesh changed the nearest Si's coupling by about 20%, and a weaker one by over a factor of two. Each PAW file was tested on a few small radicals or free ions, against all-electron X2C in PySCF in the same functional, with the coupling's operator by our own code. Each isotope below has VASP's error in a for the worst test with s-like spin, and for the worst with pure p or d spin, whose a comes from polarisation alone, where there was such a test. Those errors are percentages of the all-electron HSE06 value, and a positive one lies on the side away from zero. With p or d spin, much of r²SCAN's and PBEsol's difference from HSE06 in a is this error in the core's treatment, so b and the atoms' spins compare the functionals more fairly. The field gradients weren't tested in that way. Quadrupole couplings of B, Zn, Ga, Ge and In may be somewhat off. Searching 61 defects again, with three times the random moves, found a lower state at 7 of their 183 stable charges (4%).", "definitions": "Couplings are for H = S·A·I, with the state's whole spin S, and include the sign of the isotope's magnetic moment. The isotropic part a is the contact term. The axial part b is half of the dipolar principal value of largest size, so an axial tensor has a + 2b along its axis and a − b across it. At g = 2, 28.0 MHz splits a line by 1 mT. Vzz is the electric field gradient's principal value of largest size, and η is |Vxx − Vyy|/|Vzz|. In the methods other than HSE06, b and Vzz are from the principal values whose axes lie nearest to HSE06's. An atom's spin is the net spin, in electrons, of all the space that is nearer to it than to any other atom, so a vacancy's is shared among its neighbours. The parts by angular momentum are those within its PAW sphere, which misses much of a diffuse orbital and can take in some of a neighbour's. Places are in Å from the defect's middle. They and the axes are in the Cartesian frame of the primitive cell below. A small v is a vacancy.", "notes": ["The quadrupole coupling of Al may be somewhat too small, through its PAW file."], "structure_in_HSE06": {"in_words": "One Ge lies 0.79 Å from a 4-fold site of O, with 4 O at 2.13 to 2.69 Å and 3 Al at 2.34 to 2.68 Å. A 6-fold site of Al is empty, 1.11 Å from the Ge.", "atoms_as_element_x_y_z_spin": ["Ge -0.18 -0.45 0.27 0.51", "O 0.86 -0.90 -1.53 0.02", "O -0.63 2.13 0.61 0.06", "O 0.93 1.77 -1.72 0.01", "O 2.08 0.29 0.63 0.09", "O -1.47 0.49 -1.90 0.01", "Al 0.32 -2.39 1.47 0.04", "Al -2.23 -0.75 -0.87 0.05", "Al 0.13 0.50 -2.78 0.00"]}, "spin_on_all_atoms_by_element": {"HSE06": {"Al": 0.17, "Ge": 0.51, "O": 0.32}, "DD-PBE0": {"Al": 0.16, "Ge": 0.52, "O": 0.32}, "r²SCAN": {"Al": 0.17, "Ge": 0.51, "O": 0.33}, "PBEsol": {"Al": 0.18, "Ge": 0.47, "O": 0.35}}, "isotopes": {"⁷³Ge": {"I": "9/2", "γ/2π_MHz/T": -1.49, "Q_barn": -0.19, "natural_abundance_percent": 7.73, "tests_on_radicals": {"with s-like spin": {"all_electron_a_in_HSE06_MHz": -209, "VASP's_error_percent": {"HSE06": -3, "r²SCAN": -4, "PBEsol": 0}}, "with pure p spin": {"all_electron_a_in_HSE06_MHz": -60.2, "VASP's_error_percent": {"HSE06": -12, "r²SCAN": -18, "PBEsol": 1}}, "VASP's_error_in_b_in_HSE06_percent": -1}}, "¹⁷O": {"I": "5/2", "γ/2π_MHz/T": -5.774, "Q_barn": -0.0256, "natural_abundance_percent": 0.038, "tests_on_radicals": {"with s-like spin": {"all_electron_a_in_HSE06_MHz": -275, "VASP's_error_percent": {"HSE06": 3, "r²SCAN": 15, "PBEsol": 6}}, "with pure p spin": {"all_electron_a_in_HSE06_MHz": -58.8, "VASP's_error_percent": {"HSE06": 5, "r²SCAN": 69, "PBEsol": 19}}, "VASP's_error_in_b_in_HSE06_percent": 2}}, "²⁷Al": {"I": "5/2", "γ/2π_MHz/T": 11.103, "Q_barn": 0.1466, "natural_abundance_percent": 100.0, "tests_on_radicals": {"with s-like spin": {"all_electron_a_in_HSE06_MHz": 640, "VASP's_error_percent": {"HSE06": -1, "r²SCAN": -5, "PBEsol": 0}}, "with pure p spin": {"all_electron_a_in_HSE06_MHz": -118, "VASP's_error_percent": {"HSE06": 4, "r²SCAN": 11, "PBEsol": -4}}, "VASP's_error_in_b_in_HSE06_percent": 0}}}, "about_the_shells": "No symmetry was imposed on the runs. The approximate point group has those of the crystal's operations that keep the nearby atoms within 0.07 Å (0.2 Å in a flexible network, if its bonds match), and the main spins and their couplings within 15%, in HSE06 or on a mesh if one was run. Spins and tensors are averaged over it, since the supercell and its k-point often have less symmetry than the defect. Where they split like nuclei by more than that, the group found is too low. A shell is the nuclei of one element that lie about as far from the defect's middle and whose principal values match within about 5% of the largest, by symmetry or by chance. Its values are their mean, and its place, neighbours and axis are those of one of them. Only the defect's own atoms, those with the most spin and the most strongly coupled are given, and none that lies nearly as close to the defect's image in the next cell. The values are for one frozen structure, whose spin can be gathered on fewer atoms than ESR finds. A real centre that hops or tunnels between like distortions shows their average, and one on another of the host's sites may differ.", "approximate_point_group": "C1", "shells": [{"nucleus": "⁷³Ge", "count": 1, "role": "the defect's own and the one with the most spin in HSE06", "place_Å": "-0.18 -0.45 0.27", "neighbours": "2 O at 2.13 to 2.41 Å and 2 Al at 2.34 to 2.36 Å", "spin_on_each_atom": {"HSE06": 0.512, "DD-PBE0": 0.518, "r²SCAN": 0.507, "PBEsol": 0.474}, "spin_in_its_sphere_in_HSE06": {"s": 0.124, "p": 0.263}, "isotropic_a_MHz": {"HSE06": -421, "DD-PBE0": -428, "r²SCAN": -417, "PBEsol": -399}, "axial_b_MHz": {"HSE06": -27.5, "DD-PBE0": -27.8, "r²SCAN": -27.6, "PBEsol": -25.8}, "principal_values_in_HSE06_MHz": [-476, -395, -392], "axis_of_b_in_HSE06": "0.54 0.84 0.10", "quadrupole_coupling_eQVzz/h_MHz": {"HSE06": 204, "DD-PBE0": 205, "r²SCAN": 207, "PBEsol": 198}, "η_in_HSE06": 0.98}, {"nucleus": "¹⁷O", "count": 1, "place_Å": "2.08 0.29 0.63", "from_the_nearest_atom_with_the_most_spin_Å": 2.41, "neighbours": "3 Al at 1.77 to 1.85 Å", "spin_on_each_atom": {"HSE06": 0.095, "DD-PBE0": 0.094, "r²SCAN": 0.098, "PBEsol": 0.1}, "spin_in_its_sphere_in_HSE06": {"s": 0.01, "p": 0.063}, "isotropic_a_MHz": {"HSE06": -88.5, "DD-PBE0": -90.6, "r²SCAN": -93.6, "PBEsol": -81.8}, "core's_part_of_a_in_HSE06_MHz": 9.76, "axial_b_MHz": {"HSE06": -13.3, "DD-PBE0": -13.3, "r²SCAN": -14.2, "PBEsol": -13.8}, "principal_values_in_HSE06_MHz": [-115, -75.3, -75.1], "axis_of_b_in_HSE06": "0.99 0.11 0.05", "quadrupole_coupling_eQVzz/h_MHz": {"HSE06": 2.54, "DD-PBE0": 2.6, "r²SCAN": 2.4, "PBEsol": 2.19}, "η_in_HSE06": 0.85}, {"nucleus": "²⁷Al", "count": 1, "place_Å": "-2.23 -0.75 -0.87", "from_the_nearest_atom_with_the_most_spin_Å": 2.36, "neighbours": "5 O at 1.78 to 2.19 Å", "spin_on_each_atom": {"HSE06": 0.052, "DD-PBE0": 0.052, "r²SCAN": 0.054, "PBEsol": 0.053}, "spin_in_its_sphere_in_HSE06": {"s": 0.011, "p": 0.012, "d": 0.004}, "isotropic_a_MHz": {"HSE06": 99.0, "DD-PBE0": 98.5, "r²SCAN": 103, "PBEsol": 105}, "axial_b_MHz": {"HSE06": 5.9, "DD-PBE0": 5.93, "r²SCAN": 6.2, "PBEsol": 5.76}, "principal_values_in_HSE06_MHz": [111, 93.4, 92.9], "axis_of_b_in_HSE06": "0.64 -0.31 0.71", "quadrupole_coupling_eQVzz/h_MHz": {"HSE06": -13.2, "DD-PBE0": -13.4, "r²SCAN": -12.9, "PBEsol": -12.3}, "η_in_HSE06": 0.62}, {"nucleus": "²⁷Al", "count": 1, "place_Å": "-2.26 -0.99 1.87", "from_the_nearest_atom_with_the_most_spin_Å": 2.68, "neighbours": "5 O at 1.84 to 2.03 Å", "spin_on_each_atom": {"HSE06": 0.057, "DD-PBE0": 0.056, "r²SCAN": 0.058, "PBEsol": 0.06}, "spin_in_its_sphere_in_HSE06": {"s": 0.007, "p": 0.011, "d": 0.005}, "isotropic_a_MHz": {"HSE06": 69.5, "DD-PBE0": 66.4, "r²SCAN": 70.7, "PBEsol": 83.6}, "axial_b_MHz": {"HSE06": 5.54, "DD-PBE0": 5.46, "r²SCAN": 5.59, "PBEsol": 5.81}, "principal_values_in_HSE06_MHz": [80.6, 64.0, 63.9], "axis_of_b_in_HSE06": "0.74 0.00 -0.67", "quadrupole_coupling_eQVzz/h_MHz": {"HSE06": -4.78, "DD-PBE0": -4.86, "r²SCAN": -4.47, "PBEsol": -4.44}, "η_in_HSE06": 0.65}, {"nucleus": "¹⁷O", "count": 1, "place_Å": "-0.63 2.13 0.61", "from_the_nearest_atom_with_the_most_spin_Å": 2.64, "neighbours": "3 Al at 1.76 to 1.83 Å", "spin_on_each_atom": {"HSE06": 0.063, "DD-PBE0": 0.063, "r²SCAN": 0.064, "PBEsol": 0.065}, "spin_in_its_sphere_in_HSE06": {"s": 0.006, "p": 0.037}, "isotropic_a_MHz": {"HSE06": -55.3, "DD-PBE0": -56.9, "r²SCAN": -58.4, "PBEsol": -49.8}, "core's_part_of_a_in_HSE06_MHz": 5.61, "axial_b_MHz": {"HSE06": -7.94, "DD-PBE0": -7.94, "r²SCAN": -8.49, "PBEsol": -8.12}, "principal_values_in_HSE06_MHz": [-71.2, -47.4, -47.3], "axis_of_b_in_HSE06": "-0.30 0.95 0.10", "quadrupole_coupling_eQVzz/h_MHz": {"HSE06": 2.82, "DD-PBE0": 2.88, "r²SCAN": 2.7, "PBEsol": 2.49}, "η_in_HSE06": 0.68}, {"nucleus": "¹⁷O", "count": 1, "place_Å": "-2.96 -2.20 0.60", "from_the_nearest_atom_with_the_most_spin_Å": 3.3, "neighbours": "4 Al at 1.84 to 2.19 Å", "spin_on_each_atom": {"HSE06": 0.041, "DD-PBE0": 0.041, "r²SCAN": 0.042, "PBEsol": 0.043}, "spin_in_its_sphere_in_HSE06": {"s": 0.005, "p": 0.02}, "isotropic_a_MHz": {"HSE06": -42.7, "DD-PBE0": -42.2, "r²SCAN": -46.1, "PBEsol": -45.7}, "core's_part_of_a_in_HSE06_MHz": 2.85, "axial_b_MHz": {"HSE06": -4.47, "DD-PBE0": -4.46, "r²SCAN": -4.72, "PBEsol": -4.59}, "principal_values_in_HSE06_MHz": [-51.6, -38.3, -38.2], "axis_of_b_in_HSE06": "0.84 0.54 -0.06", "quadrupole_coupling_eQVzz/h_MHz": {"HSE06": 2.28, "DD-PBE0": 2.28, "r²SCAN": 2.17, "PBEsol": 2.12}, "η_in_HSE06": 0.44}, {"nucleus": "²⁷Al", "count": 1, "place_Å": "0.32 -2.39 1.47", "from_the_nearest_atom_with_the_most_spin_Å": 2.34, "neighbours": "5 O at 1.87 to 2.05 Å", "spin_on_each_atom": {"HSE06": 0.043, "DD-PBE0": 0.043, "r²SCAN": 0.04, "PBEsol": 0.044}, "spin_in_its_sphere_in_HSE06": {"s": 0.004, "p": 0.006, "d": 0.003}, "isotropic_a_MHz": {"HSE06": 38.0, "DD-PBE0": 37.8, "r²SCAN": 30.6, "PBEsol": 44.6}, "axial_b_MHz": {"HSE06": 4.03, "DD-PBE0": 4.05, "r²SCAN": 3.99, "PBEsol": 3.88}, "principal_values_in_HSE06_MHz": [46.1, 34.6, 33.4], "axis_of_b_in_HSE06": "0.75 -0.40 0.53", "quadrupole_coupling_eQVzz/h_MHz": {"HSE06": -16.4, "DD-PBE0": -16.6, "r²SCAN": -16.1, "PBEsol": -15.2}, "η_in_HSE06": 0.21}, {"nucleus": "¹⁷O", "count": 1, "place_Å": "-1.49 -2.41 -1.60", "from_the_nearest_atom_with_the_most_spin_Å": 3.0, "neighbours": "4 Al at 1.86 to 1.96 Å", "spin_on_each_atom": {"HSE06": 0.024, "DD-PBE0": 0.024, "r²SCAN": 0.024, "PBEsol": 0.024}, "spin_in_its_sphere_in_HSE06": {"s": 0.003, "p": 0.01}, "isotropic_a_MHz": {"HSE06": -23.6, "DD-PBE0": -23.6, "r²SCAN": -24.7, "PBEsol": -24.2}, "core's_part_of_a_in_HSE06_MHz": 1.35, "axial_b_MHz": {"HSE06": -2.32, "DD-PBE0": -2.34, "r²SCAN": -2.5, "PBEsol": -2.33}, "principal_values_in_HSE06_MHz": [-28.2, -21.3, -21.2], "axis_of_b_in_HSE06": "0.25 0.57 0.78", "quadrupole_coupling_eQVzz/h_MHz": {"HSE06": 1.99, "DD-PBE0": 1.99, "r²SCAN": 1.9, "PBEsol": 1.87}, "η_in_HSE06": 0.59}], "agreement_between_methods": {"about": "Each is against HSE06. The overlap is 1 − Σ|s − s′|/Σ(|s| + |s′|) over all atoms, and is 1 where their spins are the same. The counts and the mean are over the shells above that have a principal value of 5 MHz or more in HSE06, and the mean is of the changes' sizes, in the principal value whose axis lies nearest to that of HSE06's largest.", "DD-PBE0": {"overlap_of_the_atoms'_spins": 0.99, "shells_with_the_same_sign_of_a": "8 of 8", "same_strongest_shell": true, "mean_change_in_the_largest_principal_value_percent": 1}, "r²SCAN": {"overlap_of_the_atoms'_spins": 0.99, "shells_with_the_same_sign_of_a": "8 of 8", "same_strongest_shell": true, "mean_change_in_the_largest_principal_value_percent": 6}, "PBEsol": {"overlap_of_the_atoms'_spins": 0.96, "shells_with_the_same_sign_of_a": "8 of 8", "same_strongest_shell": true, "mean_change_in_the_largest_principal_value_percent": 8}}, "host_crystal": {"space_group": "R-3c", "primitive_cell_Å": ["-4.7596 0.0000 0.0000", "2.3798 -4.1219 0.0000", "-2.3798 1.3740 4.3321"], "supercell_matrix": [[-2, -3, -1], [0, 2, -1], [3, 0, -1]], "nearest_image_Å": 12.7}, "run_times": ["a rough start in PBEsol or PBEsol+U, an HSE06 relaxation, and the couplings in HSE06 and then in the three other methods, in VASP (189 atoms): 5,578 s on 16 vCPUs (AMD EPYC)."]}